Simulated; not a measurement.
{"formula": "KSbO3", "space_group": "Fd-3m", "property": "electric field gradients and quadrupole couplings", "method": {"name": "r²SCAN", "program": "dft", "known_error": "In our tests on 74 crystals, 83 quadrupole couplings of various elements lay typically 10% from the measured ones, and within 25% four times in five, though small ones can be far off."}, "notes": ["The gradients are for atoms at rest. Vzz is the tensor's principal value of largest size. A coupling is the size of eQVzz/h, for the isotope's tabulated quadrupole moment Q (Stone, IAEA, INDC(NDS)-0833, 2021).", "Spin–orbit coupling is left out, which can move the gradients at and beside Sb. In our tests it moved some heavy elements' by next to nothing, and Bi's in Bi₂Se₃ by over half.", "The remaining notes are on the crystal's structure and ground state.", "A real form can lie above another if it is made at high pressure or temperature. DFT can also misrank two forms, as r²SCAN puts rutile above anatase, and hcp Co above bcc.", "The gap in r²SCAN is typically 20 to 30% too narrow, by our tests."], "caution": "The crystal's structure or ground state is in some doubt; see the notes after the results.", "values": {"sites": {"K": {"Vzz_1e21_V_per_m2": 9.37, "asymmetry": 0.0, "isotope": "39K", "quadrupole_coupling_size_MHz": 13.7, "highest_NQR_line_MHz": 6.83}, "Sb": {"Vzz_1e21_V_per_m2": -2.32, "asymmetry": 0.0, "Vzz_axis": "along ⟨111⟩", "isotope": "121Sb", "quadrupole_coupling_size_MHz": 30.5, "highest_NQR_line_MHz": 9.15}, "O": {"Vzz_1e21_V_per_m2": 12.2, "asymmetry": 0.46, "isotope": "17O", "quadrupole_coupling_size_MHz": 7.57, "highest_NQR_line_MHz": 2.19}}}, "structure": {"origin_choice": 2, "cell": {"a": 10.491}, "sites": [["K", "16c", 0, 0, 0], ["Sb", "16d", 0.5, 0.5, 0.5], ["O", "48f", 0.4305, 0.125, 0.125]], "relaxed_in": "r²SCAN", "starting_structure": "a calculated one from the Materials Project"}, "ground_state": {"method": "r²SCAN", "program": "dft", "energy_above_hull_meV_per_atom": 20, "magnetic_order": "none"}, "notes_on_the_results": {"notes": ["Among the atoms of Sb, Vzz lies along 4 different directions.", "By Löwdin's projections, Sb's p orbital along the axis of Vzz holds 0.60 electrons, and the two across it 0.59 each on average. These counts move charge from anions to cations, so they compare only between sites with like neighbours, and to about 0.03 electron. In our tests an imbalance of under 0.2 electron followed the gradient poorly.", "The remaining notes are on the crystal's structure and ground state.", "The crystal lies 20 meV per atom above another structure of this formula, a measured one (COD 1011292) in space group Pn-3."]}, "run_times": {"this_property": ["r²SCAN single point with electric field gradients (20 atoms, 5×5×5 k-mesh): 8 s on 4 vCPUs (AMD EPYC).", "r²SCAN single point (20 atoms, 5×5×5 k-mesh): 13 s on 4 vCPUs (Intel Xeon).", "Together these used 84 vCPU-seconds."]}}